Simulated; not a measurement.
{"formula": "PbO2", "space_group": "P4_2/mnm", "property": "orbital make-up of the electronic states", "method": {"name": "r²SCAN, with Löwdin's projections of the states", "program": "our DFT code", "known_error": "In our tests on 61 crystals, our DFT code and VASP agreed within 0.05 eV on a centre and 1 point on a share nine times in ten, but another choice of orbitals often changes a share by 10 to 60% of itself, and typically moves a centre by 0.1 eV, or by 0.3 for an early metal's d and 0.7 for a metal's p."}, "notes": ["Our DFT code projects the states on free atoms' orbitals, made orthogonal by Löwdin's method, and our own script averages over energy, so counts and shares are approximate.", "A shell's centre is the mean energy of the middle 80% of its filled states, over all its element's atoms, and its marks are the means around their 10% and 90% points. Its count includes its share of the bonds, so a formally empty shell has one too.", "What a shell has below the lowest energy that is counted, as in the 2s bands of N, O and F, is left out, so its count can be short.", "Energies are from the Fermi level, and states are counted down to −12 eV, or −17 for Pb 6s. A shell may have gaps between its marks, so its centre is a mean and needn't be a level. Weight in a distant band can pull a mark far out, and the centre too.", "Densities of states are of both spins, and are converged to about 5%, except beside narrow peaks and in dips. Those at the Fermi level are averaged over about 0.1 eV, so beside a steep edge they take in its tail.", "The rest of the states lies in shells that aren't named, such as most elements' outer s, or in no orbital, as between the atoms.", "These states are calculated without spin–orbit coupling, which would split Pb 6p."], "caution": "The crystal's structure or ground state is in some doubt; see the notes after the results.", "values": {"filled_shells": {"Pb 6s": {"electrons_per_atom": 0.9, "centre_eV": -6.81, "lower_mark_eV": -8.5, "upper_mark_eV": -4.6}, "Pb 6p": {"electrons_per_atom": 0.9, "centre_eV": -3.05, "lower_mark_eV": -4.4, "upper_mark_eV": -1.6}, "O 2p": {"electrons_per_atom": 4.9, "centre_eV": -1.79, "lower_mark_eV": -5.1, "upper_mark_eV": -0.4}}, "states_at_the_fermi_level_per_eV_per_atom": 0.043, "mean_states_per_eV_per_atom_in_ranges_from_the_fermi_level": {"−1.5 to 0 eV": 1.17, "−0.3 to 0 eV": 0.4, "0 to 0.3 eV": 0.011, "0 to 1.5 eV": 0.019}, "shares_at_the_fermi_level_percent": {"O 2p": 94, "Pb 6s": 3, "the rest": 2}, "states_at_the_fermi_level_per_eV_per_atom_of_its_element": {"Pb 6s": 0.004, "Pb 6p": 0.001, "O 2p": 0.061}}, "structure": {"cell": {"a": 4.985, "c": 3.405}, "sites": [["Pb", "2a", 0, 0, 0], ["O", "4f", 0.3073, 0.3073, 0]], "relaxed_in": "r²SCAN", "starting_structure": "a measured one from the Crystallography Open Database"}, "ground_state": {"method": "r²SCAN", "program": "our DFT code", "energy_above_hull_meV_per_atom": 0, "magnetic_order": "none"}, "notes_on_the_results": {"notes": ["Within 1.5 eV of the Fermi level the density of states, per eV and atom and averaged over about 0.1 eV, is highest (2.55) at −0.60 eV. It stays above half of that from −0.88 to −0.38 eV. Within 1.5 eV of the Fermi level it is lowest (0.010) at +0.20 eV.", "The remaining notes are on the crystal's structure and ground state.", "The ground state's bands, in r²SCAN, touch or overlap only slightly, and that functional can close a real gap."]}, "run_times": {"this_property": ["Our DFT code, r²SCAN single point with density of states (6 atoms, 490 k-points, 3,211-point k-mesh for the density of states): 13 s on 4 vCPUs (AMD EPYC)."]}}